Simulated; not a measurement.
{"what": "The passage of one N₂ molecule from the gas through graphene with a six-atom hole (one ring) whose 6 rim atoms each carry one H.", "series": ["Gases through graphene with a six-atom hole (one ring) whose 6 rim atoms each carry one H (the gas changes)", "N₂ through openings in graphene (the opening changes)", "N₂ through sheets with a six-atom hole (one ring) whose 6 rim atoms each carry one H (the sheet changes)"], "method": "Plane-wave PAW DFT in VASP 6.6.1, with Gaussian smearing of 0.05 eV, and a correction of the energy for the cell's dipole. Structures, and every value that names no other method, are from r²SCAN+rVV10 on a shifted 2×2 k-mesh, at its own lattice constant. Structures, paths and vibrations are on quicker settings (450 eV, coarser grids and softer datasets), and the values under energies are single points at 500 eV. At each minimum and top the next lower total moment was tried too. So was the next higher, if the free guest and the empty sheet have that much, if moments were opposed, or if the gap for turning a spin was under 1.2 eV. Where a low-lying state had two or more unpaired electrons on separate atoms, one start with those opposed was tried as well. The values of HSE06+D3(BJ), rev-vdW-DF2, RPBE+D3(0) are single points at those structures, from r²SCAN+rVV10's lowest spin state and any of another total within 0.4 eV, and not their own minima or saddles. D3 is added by the library dftd3, with no three-body term. Each value under energies includes the change that r²SCAN+rVV10 gave on a shifted 4×4 k-mesh. The periodic cell is neutral, with one guest, and the sheet free-standing, with no substrate or field. Spin is collinear, with no spin–orbit coupling. Energies are static, with no zero-point or thermal terms, except where they say so.", "search": "The learned potential PET-MAD-S 1.6 proposed the structures. It relaxed the gas from 36 random places and turns within the sheet, each at a fixed height and within 3.0 Å of the defect's middle, and from ten above it. From 3 of the lowest of those in which the gas and the sheet stayed whole, it pulled the gas out to both sides, which gave 3 whole ways through. r²SCAN+rVV10 followed the lowest from end to end, by our own optimiser: each image was relaxed across the path, with a spring to its proposed place, and the saddles of any highest humps were then converged with no spring. A saddle's order was tested only in the gas's own vibrations. Minima were relaxed in r²SCAN+rVV10 with every atom free and the cell fixed. No way was tried on which the gas comes out in pieces or changes atoms with the sheet, and reactions weren't searched for, so a lower route or minimum may exist.", "lab_check": "This kind missed four of its five marks against measurements, in r²SCAN+rVV10, one of them only for want of two rates. The barriers out of bilayer silica's cage for Ar, Kr and Xe are 1% under, 11% over and 22% over those that we infer from release temperatures on Ru (Zhong et al., Adv. Funct. Mater. 29, 1806583), so their rise from Ar to Xe is 57% too steep. Ten wells on graphene are 19% deeper in all than values scaled from graphite's, and neon's twice as deep. Three wells' heights are within 4%. Of twelve measured limits on rates through perfect sheets, ten are met, and for two we have no rate. We found no measured barrier for a known vacancy, boundary or hole, so those are unchecked.", "known_errors": "The search can miss a lower path or minimum. Eight random cases were searched again, harder and from another seed: seven gave the same within 2 meV, and one a top 16% higher. In cells 1.8 times as large, three cases on graphene and h-BN had tops and wells within 7%. The other functionals are at the main one's lattice constant, so part of their spread is strain. In graphene and h-BN, RPBE gains about 0.8 eV for each Å by which the sheet's bonds lengthen in all, which can be most of a low barrier, and rev-vdW-DF2 a third of that. On the chalcogenides that turns the relaxations' noise into up to 0.01 eV, or all of helium's well. ", "definitions": "Energies count from the free, relaxed gas and the empty sheet, unless they say otherwise. The path runs from above the sheet to below it. A height is that of the gas's centre of mass over the sheet's middle plane, as that lies about the opening. A well is a minimum in which the gas is whole, and none of its atoms lies within 1.2 times their covalent radii's sum of one of the sheet's. A minimum that fails that test counts as bonded, but for a noble gas's. The energy that is simply called the well's is that of the lowest before the path's first hump, or where the faces are alike, of any deeper one after its last, whose mirror image would come first. One within the opening is any between the first and last humps, and can lie outside the sheet. The contacts are the shortest, and the tightest for the atoms' covalent radii, and needn't be whole shells. An element's widening is the mean move, away from the gas and within the sheet's plane, of its atom that is nearest to the gas and any up to 0.3 Å further. A tilt is the angle of the molecule's axis from the upward normal.", "empty_sheet": {"cell": "C66H6", "lattice_constant_A": 2.456, "faces_are_alike": true, "widest_straight_channel_radius_to_the_nuclei_A": 1.81, "buckling_A": 0.01, "cell_moment_muB": 0, "about": "It was relaxed from the lowest form that an earlier search, in our DFT code, had found from starts near the plain cut. One whose atoms have hopped to other sites could be lower.", "largest_move_as_the_opening_relaxed_A": 0.12}, "free_gas": {"bonds_A": ["N–N 1.098"], "moment_muB": 0}, "energies": {"top_over_the_free_gas_eV": {"r²SCAN+rVV10": 1.83, "HSE06+D3(BJ)": 1.98, "rev-vdW-DF2": 1.8, "RPBE+D3(0)": 1.7}, "well_over_the_free_gas_eV": {"r²SCAN+rVV10": -0.156, "HSE06+D3(BJ)": -0.147, "rev-vdW-DF2": -0.136, "RPBE+D3(0)": -0.155}, "top_over_the_well_eV": {"r²SCAN+rVV10": 1.99, "HSE06+D3(BJ)": 2.12, "rev-vdW-DF2": 1.94, "RPBE+D3(0)": 1.85}}, "agreement": {"top_over_the_free_gas": "The 4 functionals span 0.28 eV (15% of r²SCAN+rVV10's value), and agree on the sign.", "well_over_the_free_gas": "The 4 functionals span 0.020 eV (13% of r²SCAN+rVV10's value), and agree on the sign."}, "the_gas's_vibrations_per_cm": {"about": "Harmonic, with the sheet held still, and negative where imaginary. Those under about 100 are within the noise.", "free": [2467], "at_the_top": [161, 172, 258, 288, 2426], "along_the_path": -129}, "what_zero_point_energy_would_add_to_the_top_eV": 0.052, "rates": {"about": "Passages a second through one opening, from the gas at 1 bar, by harmonic transition-state theory with no tunnelling: the prefactor times exp(−top/kT). The prefactor has the ideal gas's free energy, and its vibrations and zero-point energy, free and at the top, with the sheet held still and soft or imaginary modes taken as at least 50 cm⁻¹. It counts one saddle, however many alike there are, and assumes that the opening is empty, so it's rough, by a factor of ten or more. A method whose rate would exceed that at which the gas arrives at the channel is left out.", "at_25_C": {"the_gas's_entropy_J_per_mol_K": 192, "log10_of_arrivals_per_s": 8.5, "log10_of_the_prefactor_per_s": 4.2, "log10_of_the_rate_per_s": {"r²SCAN+rVV10": -26.7, "HSE06+D3(BJ)": -29.3, "rev-vdW-DF2": -26.2, "RPBE+D3(0)": -24.5}, "spread_in_decades": 4.7}, "at_400_C": {"the_gas's_entropy_J_per_mol_K": 216, "log10_of_arrivals_per_s": 8.3, "log10_of_the_prefactor_per_s": 4.8, "log10_of_the_rate_per_s": {"r²SCAN+rVV10": -8.9, "HSE06+D3(BJ)": -10.0, "rev-vdW-DF2": -8.7, "RPBE+D3(0)": -7.9}, "spread_in_decades": 2.1}}, "well_before_the_top": {"height_A": 2.64, "from_the_axis_A": 0.61, "tilt_degrees": 32, "own_bonds_A": ["N–N 1.098"], "closest_contacts_A": ["N to H 2.79", "N to H 2.80", "N to H 2.84", "N to H 2.87", "N to H 2.92", "N to H 2.93"], "bader_charge_e": 0.0, "largest_move_of_a_sheet_atom_A": 0.16, "cell_moment_muB": 0}, "top_of_the_path": {"height_A": 0.0, "from_the_axis_A": 0.0, "tilt_degrees": 28, "own_bonds_A": ["N–N 1.100"], "closest_contacts_A": ["N to H 2.06", "N to H 2.06", "N to H 2.06", "N to H 2.06", "N to H 2.19", "N to H 2.18"], "bader_charge_e": -0.02, "widening_A": {"H": 0.1}, "largest_move_of_a_sheet_atom_A": 1.11, "cell_moment_muB": 0, "energy_of_deforming_the_sheet_alone_eV": 0.66}, "path": {"about": "In r²SCAN+rVV10 on the quicker settings and the coarser mesh, with the smearing's entropy. Here energies count from the first image, in which the gas is already near the sheet, at about -0.08 eV from the free gas. The images include the saddles that were climbed. The others are only roughly relaxed, on springs, and can lie a few per cent over those. Of two humps that mirror each other only one was climbed.", "images_height_A": [3.33, 2.82, 2.33, 1.95, 1.45, 0.94, 0.46, 0.0, -0.4, -0.88, -1.38, -1.85, -2.31, -2.82, -3.33], "images_eV": [0.0, -0.04, -0.04, 0.06, 0.42, 0.99, 1.62, 1.91, 1.68, 1.07, 0.48, 0.1, -0.04, -0.05, -0.01], "images_tilt_degrees": [71, 69, 64, 28, 19, 20, 25, 28, 27, 19, 24, 44, 65, 59, 59], "saddles": [{"height_A": 0.0, "eV": 1.91}]}, "structures": {"about": "Cartesian positions in Å, from r²SCAN+rVV10, of the guest and then of 24 of the sheet's atoms about its way.", "cell": [[14.737, 0.0, 0.0], [-7.368, 12.762, 0.0], [0.0, 0.0, 14.0]], "empty": ["C -1.22 3.56 0.00", "C 0.00 2.89 0.00", "C 2.47 -2.83 0.00", "C 2.50 -1.45 0.00", "C 2.50 1.45 0.00", "C 3.69 0.72 0.00", "C 1.22 3.56 0.00", "C 2.47 2.83 0.00", "C 3.69 -0.72 0.00", "C -3.69 0.72 0.00", "C -2.47 -2.83 0.00", "C -1.22 -3.56 0.00", "C -3.69 -0.72 0.00", "C -2.50 -1.45 0.00", "C -2.50 1.45 0.00", "C -2.47 2.83 0.00", "C 0.00 -2.89 0.00", "C 1.22 -3.56 0.00", "H -1.57 -0.91 0.00", "H -1.57 0.91 0.00", "H 0.00 1.81 0.00", "H 1.57 0.91 0.00", "H 1.57 -0.91 0.00", "H 0.00 -1.81 0.00"], "well_before_the_top": ["N 0.31 -0.05 2.17", "N 0.89 -0.14 3.10", "C -1.22 3.55 0.03", "C 0.00 2.89 0.01", "C 2.47 -2.83 -0.07", "C 2.51 -1.45 -0.11", "C 2.51 1.45 -0.10", "C 3.69 0.72 -0.08", "C 1.22 3.55 -0.02", "C 2.47 2.83 -0.05", "C 3.69 -0.72 -0.09", "C -3.69 0.72 0.08", "C -2.47 -2.83 0.04", "C -1.22 -3.55 0.01", "C -3.69 -0.72 0.08", "C -2.50 -1.45 0.08", "C -2.50 1.45 0.09", "C -2.47 2.83 0.06", "C 0.00 -2.89 -0.02", "C 1.22 -3.56 -0.04", "H -1.57 -0.91 0.10", "H -1.57 0.91 0.13", "H 0.00 1.81 0.01", "H 1.57 0.91 -0.14", "H 1.57 -0.91 -0.16", "H 0.00 -1.81 -0.04"], "top_of_the_path": ["N 0.22 -0.13 0.49", "N -0.22 0.13 -0.48", "C -1.21 3.58 0.45", "C 0.03 2.94 0.45", "C 2.48 -2.85 -0.56", "C 2.55 -1.47 -0.77", "C 2.53 1.49 -0.44", "C 3.71 0.74 -0.45", "C 1.23 3.56 0.11", "C 2.47 2.84 -0.11", "C 3.71 -0.72 -0.56", "C -3.71 0.72 0.56", "C -2.47 -2.84 0.11", "C -1.23 -3.56 -0.11", "C -3.71 -0.74 0.45", "C -2.53 -1.49 0.45", "C -2.55 1.47 0.78", "C -2.48 2.85 0.56", "C -0.03 -2.94 -0.44", "C 1.21 -3.58 -0.45", "H -1.62 -1.02 0.74", "H -1.67 0.96 1.10", "H 0.08 1.92 0.74", "H 1.62 1.02 -0.73", "H 1.66 -0.96 -1.09", "H -0.08 -1.91 -0.73"]}, "run_times": ["r²SCAN+rVV10 relaxations of the perfect sheet's unit in VASP, at eight lattice constants (2 atoms): 292 s on 8 vCPUs (AMD EPYC).", "r²SCAN+rVV10 relaxation in VASP, with any trials of other spin states, 5 runs (72 to 74 atoms): 612 to 7,010 s each on 16 vCPUs (AMD EPYC).", "r²SCAN+rVV10 relaxation in VASP, with any trials of other spin states (2 atoms): 235 s on 8 vCPUs (AMD EPYC).", "a search for resting places and paths, by the learned potential PET-MAD-S 1.6 (74 atoms): 498 s on 8 vCPUs (AMD EPYC).", "r²SCAN+rVV10 relaxation of one image across its path, in VASP, 15 runs (74 atoms): 313 to 1,099 s each on 16 vCPUs (AMD EPYC, Intel Xeon).", "r²SCAN+rVV10 search for a saddle in VASP, with the guest's vibrations and any trials of other spin states there (74 atoms): 2,752 s on 16 vCPUs (AMD EPYC).", "single points in VASP, with any trials of other spin states, by r²SCAN+rVV10, rev-vdW-DF2, RPBE+D3(0), 3 runs (72 to 74 atoms): 2,180 to 3,617 s each on 16 vCPUs (AMD EPYC, Intel Xeon).", "single points in VASP, with any trials of other spin states, by r²SCAN+rVV10, HSE06+D3(BJ), 3 runs (72 to 74 atoms): 1,112 to 2,875 s each on 32 vCPUs (AMD EPYC).", "single points in VASP, with any trials of other spin states, by r²SCAN+rVV10 (72 atoms): 359 s on 16 vCPUs (AMD EPYC).", "the guest's vibrations by finite differences, in r²SCAN+rVV10, in VASP (2 atoms): 489 s on 8 vCPUs (AMD EPYC).", "single points in VASP, with any trials of other spin states, by r²SCAN+rVV10, rev-vdW-DF2, RPBE+D3(0) (2 atoms): 185 s on 8 vCPUs (Intel Xeon).", "single points in VASP, with any trials of other spin states, by r²SCAN+rVV10, HSE06+D3(BJ) (2 atoms): 123 s on 8 vCPUs (Intel Xeon).", "single points in VASP, with any trials of other spin states, by r²SCAN+rVV10 (2 atoms): 56 s on 8 vCPUs (AMD EPYC)."]}